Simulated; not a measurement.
{"formula": "Ti2Nb3Ru", "space_group": "P6_3/mmc", "property": "phonon-limited electrical resistivity", "method": {"name": "Harmonic phonons and their coupling to the electrons by linear response in r²SCAN, without spin–orbit coupling, and then the Boltzmann equation, whose result our own script scales to the converged plasma energy", "program": "dft", "known_error": "In our tests it gave 0.35 to 1.6 times the measured resistivities of 37 compounds, and typically 0.85 times."}, "notes": ["Its metals are perfectly ordered here, and a real alloy of them may not be. The resistivity is the ordered model's. Scattering by disorder is left out, and can far outweigh the phonons', so the disordered alloy's may be many times higher.", "The mesh of phonons stands for a supercell 16 Å wide. The electrons' smearing of 0.4 eV, with which the phonons were calculated, can hide a weak charge-density wave.", "The resistivity that is given without an axis is the inverse of the conductivity's mean over directions, the mean free path is a mean too, and the plasma energy a root mean square.", "In our tests on 20 superconductors, λ in r²SCAN was typically 1.5 times the value inferred from experiment."], "structure": {"cell": {"a": 5.46, "c": 8.254}, "sites": [["Ti", "4f", "1/3", "2/3", 0.0614], ["Nb", "6h", 0.8307, 0.6614, 0.25], ["Ru", "2a", 0, 0, 0]], "relaxed_in": "r²SCAN", "starting_structure": "a guess, made by putting other elements into a known structure and scaling its cell"}, "values": {"resistivity_300K_microohm_cm": 47, "resistivity_by_axis_300K_microohm_cm": {"a": 39, "c": 76}, "resistivity_rise_300K_percent_per_K": 0.37, "resistivity_77K_microohm_cm": 6.9, "resistivity_of_8nm_wire_along_best_of_three_axes_300K_microohm_cm": 53, "current_weighted_mean_free_path_300K_nm": 4.4, "drude_lifetime_300K_fs": 11, "electronic_thermal_conductivity_by_wiedemann_franz_300K_W_per_m_K": 16, "plasma_energy_eV": 3.1, "root_mean_square_fermi_speed_1e6_m_per_s": 0.35, "states_of_both_spins_at_fermi_level_per_eV_per_atom": 0.53, "electron_phonon_coupling_lambda": 0.37, "transport_electron_phonon_coupling": 0.41, "phonon_energy_below_which_half_of_the_transport_coupling_lies_meV": 18}, "ground_state": {"method": "r²SCAN", "program": "dft", "energy_above_hull_meV_per_atom": 224, "magnetic_order": "none"}, "notes_on_the_results": {"notes": ["In μΩ cm, the resistivity is 1207 times the transport coupling, λ_tr, over the square of the plasma energy in eV, times 0.95 for how fully 300 K excites the phonons, and times 0.97 for the rest: the current favours the states that scatter least, and the bands change within kT of the Fermi level. The rise with temperature and the value at 77 K are by Ziman's formula, which at 77 K lay 10 to 80% above the full Boltzmann equation in our tests.", "The wire is a square one along a, the best of three directions at right angles, whose walls scatter every electron diffusely.", "The mean free path isn't scaled to the converged plasma energy, and its convergence with the mesh for the Fermi surface wasn't checked. With an eighth of the points on the mesh for the Fermi surface, the resistivity comes out 1% lower, and changes by up to 3% along single directions, and the wire's differs by 25%. The full mesh's density of states is within 3% of the converged one. The phonons' own mesh wasn't refined. The phonons were calculated directly at only some of the wavevectors that would double the primitive cell, so an instability there could be missed. They are only interpolated at q = (0.5, 0, 0) and q = (0.5, 0, 0.5) in the reciprocal axes of the cell that is given."]}, "run_times": {"this_property": ["r²SCAN single point, 2 runs (12 atoms): 5 s (75 k-points) and 11 s (486 k-points) on 4 vCPUs (AMD EPYC).", "r²SCAN relaxation (12 atoms, 245 k-points, 2 steps): 15 s on 16 vCPUs (AMD EPYC).", "r²SCAN DFPT electron–phonon coupling with its ground state, Boltzmann resistivity and Eliashberg equations (12 atoms, 144 k-points, 18-point q-mesh, 3,888-point fine k- and q-mesh): 92 min on 60 vCPUs (AMD EPYC).", "Together these used 93 vCPU-hours."]}}